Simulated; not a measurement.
{"material": "amorphous Al₀.₆Ti₀.₄O₁.₇ on Si", "family": "amorphous insulators on silicon, germanium and other cubic channels", "design": {"channel": "Si", "host": "Al", "guest": "Ti", "share": 0.4, "nitrogen": 0}, "what": "one periodic stack of amorphous Al₀.₆Ti₀.₄O₁.₇ and Si(001), with two interfaces", "formula": "Al28Ti19O96Si88", "method": "A stack is periodic, with two abrupt interfaces on Si(001), and has no native oxide, interlayer, hydrogen or fixed charge. The insulator has just enough extra anions to take the electrons of the faces' cut bonds. The insulator was melted and quenched between the faces by the learned potential PET-MAD, with every mass set to 25 u, under restraints that keep the channel whole, its back bonds free of anions, the anions apart and the film unpolarised. Then r²SCAN relaxed it for up to about eight steps at one k-point, with the channel's inner planes held, and lined up the two sides by the potentials at their atoms. The insulator's edges are medians over 6 cells of the glass alone, which PET-MAD quenched and r²SCAN relaxed. They are from PBE0 with 1/ε∞ of exact exchange, in one snapshot of PET-MAD's zero-point and 300 K vibrations. The channel's edges are HSE06's at r²SCAN's lattice, with the valence edge raised as spin–orbit coupling raises r²SCAN's. The code is our DFT code, but for the channel's lattice and spin–orbit shift and the glass's ε∞, which are VASP's.", "check_against_measurements": {"summary": "This method failed its check, against internal photoemission from one group on 12 channels and photoemission from seven groups on silicon. Between channels, a change in the insulator's conduction edge over the channel's valence edge was 0.68 eV off (root mean square), where 0.5 was allowed and predicting no change gives 0.70. A change of insulator was 0.69 eV off for electrons, against 0.64, and 0.87 for holes, against 0.92. Without silica, both were about twice as far off as predicting no change. Against internal photoemission, the conduction edges of insulators other than silica lay 0.5 eV too low on silicon, on average, and 0.5 eV too high on germanium. Barriers for holes were 0.7 eV too high on average, and Al₂O₃'s and HfO₂'s on silicon 0.9 to 2.3 eV too high. Nine of the alloy channels weren't compared, SiGe among them. The channel's gap, which the barrier for electrons subtracts, is unchecked, as are the density, the permittivity and the bonds.", "properties": {}}, "caveats": ["The potential feels no long-range field, and it sets where the ions near the interface end up, and so the interface's dipole. Melting eight pairs again in r²SCAN moved their mean barriers by up to 0.7 eV, and the standard errors leave that out.", "A stack has a gap if r²SCAN gives it over 0.3 eV at its one k-point. The others are averaged in, and the mean is unsound if they are the majority.", "By our own rule, a cell is partly crystallised if its cations' strongest Bragg peak is over half a perfect crystal's. Glassy ones have 0.15 to 0.4 of it, and some lie between.", "The hybrid's gaps of these glasses can miss those of real films by about 2 eV either way. Silica's is 9.9 eV against a measured 8.9 (Afanas'ev and Stesmans, 2000)."], "why_null": "On silicon, melts by this potential put the conduction edges of Al₂O₃, AlN and ZrO₂ 0.9 to 1.7 eV below those from internal photoemission, so such melts' barriers are left null where the cations are mostly Al or mostly Zr.", "against_photoemission": "This very pair wasn't compared. In the check's Al₂O₃ on Si, the insulator's conduction edge over the channel's valence edge is 1.37 eV below the median of 4 series of measurements (whose values span 0.6 eV), and the barrier for holes is 1.87 eV above the median of 6 series of measurements (whose values span 1.0 eV). This design may miss by another amount.", "this_stack": {"electron_barrier_ev": null, "hole_barrier_ev": null, "r2scan_gap_at_one_k_point_ev": 0.096}, "mean_of_all_stacks": {"electron_barrier_ev": null, "hole_barrier_ev": null, "percent_with_a_gap": 0.0}, "partly_crystallised": false, "strongest_bragg_peak_of_the_cations": 0.247, "mean_atom_of_the_channel_faces": {"bonds_to_insulator_anions": 2.0, "bonds_to_insulator_cations": 0.0, "bonds_along_the_face": 0.0, "share_with_under_four_bonds": 0.0}, "largest_force_left_ev_angstrom": 0.127, "quench_ps": 14.1, "structure_from_learned_potential": {"lattice_angstrom": [[10.88, 0.0, 0.0], [0.0, 10.88, 0.0], [0.0, 0.0, 30.628]], "sites_fractional": [["Si", 0.9702, 0.9817, 0.4489], ["Si", 0.28, 0.2718, 0.4496], ["Si", 0.0061, 0.5233, 0.4441], ["Si", 0.2252, 0.7183, 0.4436], ["Si", 0.5182, 0.022, 0.4411], ["Si", 0.7243, 0.2278, 0.4442], ["Si", 0.4793, 0.4925, 0.4429], ["Si", 0.7737, 0.7702, 0.437], ["Si", 0.1218, 0.3708, 0.4055], ["Si", 0.3737, 0.1304, 0.4001], ["Si", 0.1245, 0.88, 0.4052], ["Si", 0.37, 0.625, 0.3969], ["Si", 0.6259, 0.3794, 0.4013], ["Si", 0.8713, 0.1232, 0.4011], ["Si", 0.6244, 0.8784, 0.3976], ["Si", 0.8801, 0.6281, 0.3948], ["Si", 0.0002, 0.249, 0.3578], ["Si", 0.249, 0.0004, 0.3576], ["Si", 0.0073, 0.7571, 0.3549], ["Si", 0.2441, 0.4934, 0.3559], ["Si", 0.5007, 0.254, 0.3556], ["Si", 0.7512, 0.0014, 0.3542], ["Si", 0.4991, 0.7507, 0.355], ["Si", 0.7497, 0.5002, 0.3551], ["Si", 0.125, 0.125, 0.3108], ["Si", 0.375, 0.375, 0.3108], ["Si", 0.125, 0.625, 0.3108], ["Si", 0.375, 0.875, 0.3108], ["Si", 0.625, 0.125, 0.3108], ["Si", 0.875, 0.375, 0.3108], ["Si", 0.625, 0.625, 0.3108], ["Si", 0.875, 0.875, 0.3108], ["Si", 0.0, 0.0, 0.2664], ["Si", 0.25, 0.25, 0.2664], ["Si", 0.0, 0.5, 0.2664], ["Si", 0.25, 0.75, 0.2664], ["Si", 0.5, 0.0, 0.2664], ["Si", 0.75, 0.25, 0.2664], ["Si", 0.5, 0.5, 0.2664], ["Si", 0.75, 0.75, 0.2664], ["Si", 0.125, 0.375, 0.222], ["Si", 0.375, 0.125, 0.222], ["Si", 0.125, 0.875, 0.222], ["Si", 0.375, 0.625, 0.222], ["Si", 0.625, 0.375, 0.222], ["Si", 0.875, 0.125, 0.222], ["Si", 0.625, 0.875, 0.222], ["Si", 0.875, 0.625, 0.222], ["Si", 0.0, 0.25, 0.1776], ["Si", 0.25, 0.0, 0.1776], ["Si", 0.0, 0.75, 0.1776], ["Si", 0.25, 0.5, 0.1776], ["Si", 0.5, 0.25, 0.1776], ["Si", 0.75, 0.0, 0.1776], ["Si", 0.5, 0.75, 0.1776], ["Si", 0.75, 0.5, 0.1776], ["Si", 0.125, 0.125, 0.1332], ["Si", 0.375, 0.375, 0.1332], ["Si", 0.125, 0.625, 0.1332], ["Si", 0.375, 0.875, 0.1332], ["Si", 0.625, 0.125, 0.1332], ["Si", 0.875, 0.375, 0.1332], ["Si", 0.625, 0.625, 0.1332], ["Si", 0.875, 0.875, 0.1332], ["Si", 0.0051, 0.9994, 0.0896], ["Si", 0.2487, 0.253, 0.0899], ["Si", 0.0018, 0.4982, 0.087], ["Si", 0.2535, 0.7479, 0.0886], ["Si", 0.5031, 0.9973, 0.0884], ["Si", 0.7534, 0.2487, 0.0878], ["Si", 0.5024, 0.4955, 0.0877], ["Si", 0.7517, 0.748, 0.0875], ["Si", 0.1274, 0.3727, 0.0426], ["Si", 0.3785, 0.1298, 0.048], ["Si", 0.1338, 0.877, 0.0451], ["Si", 0.3765, 0.6238, 0.0439], ["Si", 0.6277, 0.3666, 0.0416], ["Si", 0.8893, 0.131, 0.0452], ["Si", 0.6256, 0.8738, 0.0425], ["Si", 0.8805, 0.6235, 0.0416], ["Si", 0.0337, 0.2261, 0.995], ["Si", 0.2441, 0.0242, 0.0036], ["Si", 0.9884, 0.7779, 0.0011], ["Si", 0.2733, 0.4777, 0.9998], ["Si", 0.4752, 0.2621, 0.9976], ["Si", 0.7808, 0.9861, 0.0061], ["Si", 0.5207, 0.7231, 0.9985], ["Si", 0.7312, 0.5156, 0.9998], ["O", 0.7176, 0.5968, 0.8782], ["O", 0.8827, 0.5625, 0.6187], ["O", 0.6469, 0.6661, 0.6469], ["O", 0.907, 0.7864, 0.7356], ["O", 0.8686, 0.8416, 0.6403], ["O", 0.5472, 0.0205, 0.569], ["Al", 0.6062, 0.4004, 0.5804], ["Al", 0.289, 0.6208, 0.7772], ["Al", 0.0552, 0.561, 0.8329], ["O", 0.6195, 0.3313, 0.882], ["O", 0.9791, 0.4546, 0.7984], ["O", 0.063, 0.8651, 0.5654], ["O", 0.7978, 0.1797, 0.6633], ["Al", 0.3985, 0.7483, 0.9011], ["O", 0.9988, 0.2741, 0.9471], ["O", 0.5403, 0.0418, 0.7231], ["O", 0.3821, 0.3827, 0.4531], ["Al", 0.2342, 0.5106, 0.8946], ["O", 0.4718, 0.2143, 0.9456], ["Al", 0.8641, 0.2403, 0.5995], ["O", 0.8442, 0.3514, 0.8755], ["O", 0.1222, 0.8951, 0.7279], ["Al", 0.3571, 0.8528, 0.8255], ["O", 0.6227, 0.8144, 0.749], ["O", 0.8807, 0.8786, 0.9938], ["Al", 0.7335, 0.9868, 0.9115], ["O", 0.803, 0.8486, 0.9033], ["O", 0.3649, 0.7643, 0.7748], ["Ti", 0.4571, 0.9103, 0.5403], ["O", 0.016, 0.2264, 0.7378], ["Ti", 0.3738, 0.6307, 0.5298], ["O", 0.9467, 0.9432, 0.8105], ["O", 0.0227, 0.2, 0.8516], ["O", 0.1375, 0.1188, 0.9865], ["O", 0.441, 0.9767, 0.8009], ["O", 0.8087, 0.092, 0.8748], ["Al", 0.96, 0.0435, 0.8582], ["O", 0.6287, 0.155, 0.8156], ["Al", 0.5731, 0.1687, 0.5845], ["O", 0.0836, 0.4529, 0.8799], ["O", 0.4942, 0.2871, 0.5562], ["O", 0.707, 0.2566, 0.5831], ["Al", 0.9952, 0.32, 0.8936], ["O", 0.4853, 0.5195, 0.5901], ["Al", 0.8443, 0.3956, 0.5206], ["O", 0.5655, 0.5088, 0.7144], ["Ti", 0.3071, 0.5037, 0.6046], ["O", 0.3966, 0.8862, 0.6912], ["O", 0.7686, 0.0157, 0.7546], ["O", 0.2812, 0.0766, 0.7375], ["Al", 0.6603, 0.2703, 0.672], ["O", 0.1911, 0.5852, 0.7317], ["O", 0.4543, 0.9578, 0.4831], ["O", 0.1151, 0.6226, 0.4555], ["O", 0.8696, 0.8707, 0.4575], ["O", 0.3831, 0.5415, 0.6609], ["Ti", 0.7794, 0.8593, 0.7684], ["O", 0.142, 0.1524, 0.6737], ["O", 0.9302, 0.4908, 0.4869], ["Al", 0.4693, 0.1353, 0.8141], ["Al", 0.3364, 0.3131, 0.5432], ["O", 0.77, 0.4579, 0.9537], ["Al", 0.3123, 0.3882, 0.8124], ["O", 0.3337, 0.9881, 0.9632], ["O", 0.6157, 0.5113, 0.8028], ["O", 0.1569, 0.8766, 0.6461], ["Al", 0.6191, 0.6471, 0.833], ["O", 0.1394, 0.1108, 0.5811], ["O", 0.3878, 0.3821, 0.9936], ["Ti", 0.2509, 0.9815, 0.6875], ["Ti", 0.5443, 0.4223, 0.7609], ["O", 0.9704, 0.3054, 0.6435], ["Al", 0.2615, 0.4891, 0.693], ["Al", 0.822, 0.7257, 0.871], ["Ti", 0.097, 0.7913, 0.8989], ["O", 0.052, 0.6817, 0.7884], ["O", 0.4131, 0.1529, 0.8686], ["O", 0.5729, 0.982, 0.906], ["Al", 0.9725, 0.1788, 0.6832], ["O", 0.2217, 0.5461, 0.8246], ["O", 0.3169, 0.9038, 0.5677], ["Ti", 0.0126, 0.6205, 0.7304], ["O", 0.2303, 0.5036, 0.9511], ["Al", 0.2263, 0.1759, 0.623], ["Ti", 0.6502, 0.6416, 0.5267], ["Ti", 0.9912, 0.4742, 0.649], ["Ti", 0.5147, 0.0204, 0.665], ["Al", 0.8151, 0.0066, 0.6434], ["O", 0.3835, 0.4915, 0.7722], ["O", 0.3036, 0.4744, 0.5396], ["O", 0.3512, 0.4016, 0.8733], ["O", 0.6468, 0.277, 0.7305], ["Ti", 0.4795, 0.8921, 0.7462], ["O", 0.297, 0.7274, 0.4911], ["O", 0.8292, 0.2404, 0.7974], ["O", 0.4301, 0.2809, 0.7936], ["O", 0.7405, 0.0549, 0.9624], ["O", 0.6294, 0.6225, 0.9902], ["O", 0.7453, 0.7283, 0.5634], ["Ti", 0.0083, 0.853, 0.6795], ["O", 0.4789, 0.7186, 0.8512], ["O", 0.031, 0.6806, 0.6762], ["Al", 0.4641, 0.2936, 0.8936], ["O", 0.9317, 0.3329, 0.561], ["O", 0.7774, 0.2847, 0.4877], ["Ti", 0.0695, 0.8542, 0.7845], ["O", 0.1641, 0.4893, 0.6449], ["O", 0.2482, 0.6822, 0.8951], ["O", 0.7056, 0.4814, 0.5423], ["O", 0.8859, 0.0727, 0.5937], ["O", 0.7448, 0.7553, 0.8195], ["O", 0.0088, 0.0372, 0.4959], ["O", 0.2825, 0.3143, 0.5993], ["O", 0.266, 0.6658, 0.5846], ["O", 0.9836, 0.6844, 0.8681], ["Ti", 0.0231, 0.0213, 0.5566], ["O", 0.2848, 0.3368, 0.7067], ["Ti", 0.2015, 0.2221, 0.7341], ["Al", 0.7125, 0.163, 0.7657], ["O", 0.9516, 0.4803, 0.7078], ["O", 0.6337, 0.4062, 0.6405], ["Al", 0.7314, 0.4455, 0.8996], ["O", 0.5003, 0.5588, 0.4914], ["O", 0.0542, 0.7511, 0.9537], ["O", 0.6206, 0.1232, 0.4571], ["O", 0.2686, 0.2325, 0.5004], ["O", 0.3382, 0.0662, 0.6436], ["O", 0.4653, 0.7494, 0.9508], ["Al", 0.7433, 0.2316, 0.8511], ["Al", 0.5499, 0.5404, 0.6575], ["O", 0.5474, 0.1795, 0.6434], ["O", 0.3526, 0.8981, 0.8826], ["O", 0.1825, 0.2997, 0.7905], ["O", 0.1908, 0.8599, 0.8229], ["Al", 0.1986, 0.8194, 0.5917], ["O", 0.05, 0.9463, 0.8926], ["O", 0.6587, 0.963, 0.6478], ["Ti", 0.7845, 0.7016, 0.6198], ["Ti", 0.9951, 0.2924, 0.7954], ["Ti", 0.4243, 0.0305, 0.914], ["O", 0.5066, 0.7414, 0.5429], ["O", 0.7096, 0.693, 0.4764], ["O", 0.9446, 0.0159, 0.6811]]}, "structure_after_r2scan": {"lattice_angstrom": [[10.88, 0.0, 0.0], [0.0, 10.88, 0.0], [0.0, 0.0, 30.628]], "sites_fractional": [["Si", 0.9672, 0.9798, 0.4484], ["Si", 0.2765, 0.2719, 0.449], ["Si", 0.0037, 0.5229, 0.444], ["Si", 0.2211, 0.7169, 0.4423], ["Si", 0.5176, 0.0227, 0.4412], ["Si", 0.723, 0.2265, 0.4446], ["Si", 0.4751, 0.4909, 0.4427], ["Si", 0.7718, 0.7705, 0.4368], ["Si", 0.1193, 0.3704, 0.4057], ["Si", 0.3724, 0.1305, 0.4006], ["Si", 0.1228, 0.8806, 0.4053], ["Si", 0.3682, 0.6245, 0.3968], ["Si", 0.625, 0.3795, 0.4023], ["Si", 0.8696, 0.1228, 0.4013], ["Si", 0.6222, 0.878, 0.3981], ["Si", 0.8779, 0.6279, 0.3951], ["Si", 0.9991, 0.248, 0.3575], ["Si", 0.2489, 0.0002, 0.3573], ["Si", 0.0059, 0.7562, 0.3549], ["Si", 0.2426, 0.4921, 0.3559], ["Si", 0.5002, 0.2539, 0.3558], ["Si", 0.7502, 0.0003, 0.3543], ["Si", 0.4983, 0.75, 0.3549], ["Si", 0.7485, 0.4993, 0.3551], ["Si", 0.125, 0.125, 0.3108], ["Si", 0.375, 0.375, 0.3108], ["Si", 0.125, 0.625, 0.3108], ["Si", 0.375, 0.875, 0.3108], ["Si", 0.625, 0.125, 0.3108], ["Si", 0.875, 0.375, 0.3108], ["Si", 0.625, 0.625, 0.3108], ["Si", 0.875, 0.875, 0.3108], ["Si", 0.0, 0.0, 0.2664], ["Si", 0.25, 0.25, 0.2664], ["Si", 0.0, 0.5, 0.2664], ["Si", 0.25, 0.75, 0.2664], ["Si", 0.5, 0.0, 0.2664], ["Si", 0.75, 0.25, 0.2664], ["Si", 0.5, 0.5, 0.2664], ["Si", 0.75, 0.75, 0.2664], ["Si", 0.125, 0.375, 0.222], ["Si", 0.375, 0.125, 0.222], ["Si", 0.125, 0.875, 0.222], ["Si", 0.375, 0.625, 0.222], ["Si", 0.625, 0.375, 0.222], ["Si", 0.875, 0.125, 0.222], ["Si", 0.625, 0.875, 0.222], ["Si", 0.875, 0.625, 0.222], ["Si", 0.0, 0.25, 0.1776], ["Si", 0.25, 0.0, 0.1776], ["Si", 0.0, 0.75, 0.1776], ["Si", 0.25, 0.5, 0.1776], ["Si", 0.5, 0.25, 0.1776], ["Si", 0.75, 0.0, 0.1776], ["Si", 0.5, 0.75, 0.1776], ["Si", 0.75, 0.5, 0.1776], ["Si", 0.125, 0.125, 0.1332], ["Si", 0.375, 0.375, 0.1332], ["Si", 0.125, 0.625, 0.1332], ["Si", 0.375, 0.875, 0.1332], ["Si", 0.625, 0.125, 0.1332], ["Si", 0.875, 0.375, 0.1332], ["Si", 0.625, 0.625, 0.1332], ["Si", 0.875, 0.875, 0.1332], ["Si", 0.0039, 0.0001, 0.0895], ["Si", 0.248, 0.2531, 0.0899], ["Si", 0.0007, 0.4983, 0.087], ["Si", 0.2528, 0.7478, 0.0887], ["Si", 0.503, 0.9968, 0.0885], ["Si", 0.7527, 0.2491, 0.0878], ["Si", 0.501, 0.4951, 0.0877], ["Si", 0.7499, 0.748, 0.0875], ["Si", 0.1249, 0.3714, 0.0422], ["Si", 0.3768, 0.1284, 0.0481], ["Si", 0.1318, 0.8755, 0.0451], ["Si", 0.3735, 0.6222, 0.0437], ["Si", 0.6255, 0.3656, 0.0413], ["Si", 0.8858, 0.1298, 0.0448], ["Si", 0.6224, 0.8719, 0.0418], ["Si", 0.8763, 0.6215, 0.0414], ["Si", 0.0306, 0.2236, 0.9958], ["Si", 0.2405, 0.0239, 0.0045], ["Si", 0.9829, 0.7773, 0.0026], ["Si", 0.2709, 0.4758, 1.0], ["Si", 0.4707, 0.2619, 0.998], ["Si", 0.7771, 0.9845, 0.0061], ["Si", 0.5168, 0.7205, 0.9985], ["Si", 0.7265, 0.5151, 0.9994], ["O", 0.7073, 0.5911, 0.8768], ["O", 0.867, 0.5575, 0.6195], ["O", 0.6346, 0.6656, 0.6469], ["O", 0.8947, 0.7854, 0.7346], ["O", 0.8588, 0.8393, 0.6398], ["O", 0.5401, 0.016, 0.5703], ["Al", 0.6015, 0.3967, 0.5799], ["Al", 0.2792, 0.618, 0.7765], ["Al", 0.0444, 0.5555, 0.8325], ["O", 0.6091, 0.3284, 0.8814], ["O", 0.9673, 0.4481, 0.7983], ["O", 0.0536, 0.8614, 0.5651], ["O", 0.7879, 0.1758, 0.6641], ["Al", 0.3877, 0.7473, 0.9016], ["O", 0.9929, 0.2697, 0.9475], ["O", 0.5292, 0.043, 0.7234], ["O", 0.3798, 0.3812, 0.4553], ["Al", 0.2236, 0.5071, 0.8951], ["O", 0.4655, 0.2102, 0.9458], ["Al", 0.8566, 0.2372, 0.5987], ["O", 0.8344, 0.345, 0.8755], ["O", 0.1121, 0.8888, 0.7277], ["Al", 0.3491, 0.8484, 0.8256], ["O", 0.613, 0.8141, 0.7485], ["O", 0.8786, 0.8794, 0.9923], ["Al", 0.7247, 0.9815, 0.9116], ["O", 0.7952, 0.8439, 0.9024], ["O", 0.3582, 0.7599, 0.7745], ["Ti", 0.4507, 0.9089, 0.5401], ["O", 0.0069, 0.2219, 0.7378], ["Ti", 0.3667, 0.6339, 0.5291], ["O", 0.9363, 0.9396, 0.81], ["O", 0.012, 0.1942, 0.8515], ["O", 0.1357, 0.1182, 0.986], ["O", 0.4297, 0.9747, 0.8008], ["O", 0.7988, 0.0861, 0.8742], ["Al", 0.9503, 0.0367, 0.8583], ["O", 0.6177, 0.1514, 0.8153], ["Al", 0.5647, 0.1654, 0.5845], ["O", 0.0742, 0.4477, 0.8796], ["O", 0.4869, 0.2848, 0.5565], ["O", 0.6995, 0.2521, 0.5829], ["Al", 0.9855, 0.3149, 0.8941], ["O", 0.4815, 0.516, 0.5921], ["Al", 0.8406, 0.3966, 0.5202], ["O", 0.5506, 0.5038, 0.7119], ["Ti", 0.2971, 0.5025, 0.6035], ["O", 0.3879, 0.8853, 0.6913], ["O", 0.7586, 0.0136, 0.7539], ["O", 0.2678, 0.0733, 0.7376], ["Al", 0.6518, 0.268, 0.6718], ["O", 0.1805, 0.5849, 0.7306], ["O", 0.453, 0.957, 0.4833], ["O", 0.1131, 0.6212, 0.4563], ["O", 0.8666, 0.8698, 0.4587], ["O", 0.3701, 0.5406, 0.6597], ["Ti", 0.7699, 0.8576, 0.7681], ["O", 0.1322, 0.1473, 0.6732], ["O", 0.9276, 0.4917, 0.4871], ["Al", 0.4581, 0.1331, 0.8145], ["Al", 0.3297, 0.3115, 0.5426], ["O", 0.7653, 0.4566, 0.953], ["Al", 0.3019, 0.3852, 0.8119], ["O", 0.328, 0.9849, 0.9632], ["O", 0.604, 0.5125, 0.8001], ["O", 0.1491, 0.871, 0.646], ["Al", 0.6084, 0.6446, 0.8323], ["O", 0.1305, 0.1059, 0.5812], ["O", 0.3875, 0.3841, 0.9908], ["Ti", 0.2393, 0.9801, 0.6868], ["Ti", 0.5322, 0.4205, 0.7591], ["O", 0.9623, 0.298, 0.6435], ["Al", 0.2483, 0.4877, 0.6915], ["Al", 0.8118, 0.7202, 0.8704], ["Ti", 0.0846, 0.7833, 0.9], ["O", 0.0347, 0.6761, 0.7877], ["O", 0.4026, 0.1514, 0.8688], ["O", 0.5645, 0.9785, 0.905], ["Al", 0.9622, 0.1743, 0.6834], ["O", 0.2098, 0.5433, 0.8232], ["O", 0.3089, 0.9026, 0.567], ["Ti", 0.0017, 0.6147, 0.7293], ["O", 0.2233, 0.5019, 0.9514], ["Al", 0.2168, 0.1738, 0.6227], ["Ti", 0.6444, 0.6393, 0.526], ["Ti", 0.9794, 0.4678, 0.6471], ["Ti", 0.5049, 0.0182, 0.6653], ["Al", 0.8057, 0.0037, 0.6432], ["O", 0.371, 0.4874, 0.771], ["O", 0.3007, 0.474, 0.5402], ["O", 0.3404, 0.3988, 0.8728], ["O", 0.6364, 0.2754, 0.7302], ["Ti", 0.4692, 0.8914, 0.7462], ["O", 0.2924, 0.7303, 0.4904], ["O", 0.8181, 0.2358, 0.797], ["O", 0.4183, 0.2772, 0.7928], ["O", 0.7336, 0.0508, 0.962], ["O", 0.6247, 0.6207, 0.9877], ["O", 0.7368, 0.7267, 0.564], ["Ti", 0.9979, 0.8495, 0.6797], ["O", 0.4685, 0.716, 0.8514], ["O", 0.0166, 0.6762, 0.6755], ["Al", 0.4537, 0.2911, 0.8943], ["O", 0.9233, 0.3394, 0.5632], ["O", 0.7792, 0.2808, 0.4883], ["Ti", 0.0581, 0.8483, 0.7841], ["O", 0.1522, 0.4878, 0.643], ["O", 0.2372, 0.6792, 0.8945], ["O", 0.6996, 0.4788, 0.5416], ["O", 0.8769, 0.0703, 0.5934], ["O", 0.7343, 0.7521, 0.8189], ["O", 0.0041, 0.0369, 0.4959], ["O", 0.2738, 0.3115, 0.5986], ["O", 0.2583, 0.6656, 0.5839], ["O", 0.9727, 0.6772, 0.8677], ["Ti", 0.0144, 0.0175, 0.556], ["O", 0.2691, 0.3352, 0.7055], ["Ti", 0.1899, 0.2197, 0.7344], ["Al", 0.7001, 0.1603, 0.7652], ["O", 0.9464, 0.4722, 0.7063], ["O", 0.6294, 0.4033, 0.6401], ["Al", 0.7223, 0.4409, 0.8996], ["O", 0.4951, 0.5589, 0.4917], ["O", 0.0458, 0.7443, 0.9546], ["O", 0.619, 0.1229, 0.4587], ["O", 0.2605, 0.2316, 0.5], ["O", 0.3295, 0.0653, 0.6436], ["O", 0.456, 0.7472, 0.9511], ["Al", 0.7332, 0.2263, 0.8509], ["Al", 0.5375, 0.5366, 0.6541], ["O", 0.5387, 0.1775, 0.6434], ["O", 0.3428, 0.8961, 0.8821], ["O", 0.1716, 0.2956, 0.7908], ["O", 0.1825, 0.8531, 0.8206], ["Al", 0.1906, 0.8189, 0.5911], ["O", 0.0427, 0.9391, 0.8914], ["O", 0.6498, 0.9599, 0.6492], ["Ti", 0.773, 0.6992, 0.6202], ["Ti", 0.9841, 0.2867, 0.7959], ["Ti", 0.4166, 0.0286, 0.9145], ["O", 0.4999, 0.7399, 0.5435], ["O", 0.7065, 0.6927, 0.4766], ["O", 0.935, 0.0125, 0.6809]]}, "definitions": "The barrier for holes is the channel's valence edge less the insulator's, and that for electrons is the insulator's conduction edge less the channel's. By our own rule, the glass's valence edge passes over one filled level for every 20 anions, which in oxides usually puts it 0.2 to 0.7 eV under the highest, and with nitrogen can put it further. Its conduction edge passes over up to as many empty levels that are spread over fewer than ten atoms.", "run_times": ["r²SCAN and HSE06 on the channel's crystal in our DFT code (8 atoms): 26 s on 16 vCPUs (Intel Xeon).", "melt, quench and vibrations of the glass with PET-MAD, 6 runs (116 atoms): 2,642 to 3,675 s each on 4 vCPUs (AMD EPYC).", "r²SCAN relaxation of the glass in our DFT code, 6 runs (116 atoms): 158 to 396 s each on 16 vCPUs (AMD EPYC, Intel Xeon).", "levels of the glass in our DFT code, once with HSE06 and twice with dielectric-dependent PBE0, 6 runs (116 atoms): 231 to 496 s each on 16 vCPUs (AMD EPYC, Intel Xeon).", "melt and quench of the insulator on the channel with PET-MAD, 10 runs (231 atoms): 546 to 1,390 s each on 16 vCPUs (AMD EPYC, Intel Xeon).", "r²SCAN relaxation of the stack in our DFT code, 10 runs (231 atoms): 134 to 501 s each on 16 vCPUs (AMD EPYC, Intel Xeon)."]}